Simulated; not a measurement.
{"material": "amorphous Si₄O₅N₂", "defect": "holes trapped by the film itself, singly and as a closed-shell pair", "method": "These results are calculated by density functional theory, in the hybrid HSE06 unless a key names another functional. The film is modelled by 6 periodic cells, with no surface, which were chosen from 32 for a low energy, a wide gap and few dangling bonds. First learned NEP potentials quenched them from the melt at about 4 K/ps and a chosen density, with springs against gas molecules, and the learned PET-MAD-S 1.6 annealed those. r²SCAN then aged each by keeping whichever of over 100 local disturbances lowered it, and r²SCAN+rVV10 relaxed it to zero stress. Plain r²SCAN then relaxed its atoms once more. Each site is one cell, with the deepest trap that was found in it at each charge. A pair can lie elsewhere than a single carrier, or switch several bonds, so U needn't be one trap's. Our plane-wave PAW DFT code relaxed each charge at fixed volume and spin, first in r²SCAN (500 eV) from distorted starts and from the neighbouring charges' structures, and then in HSE06 (450 eV) from the best of those, at the k-point (¼, ¼, ¼), with Γ too for the band edges. Spin–orbit coupling and zero-point motion are left out. Charged cells have Kumagai and Oba's correction, and vertical levels that of Gake et al., both in our own code, with the film's dielectric constants from perturbation theory in r²SCAN, at Γ in one to three of its cells.", "known_error": "In our tests, mostly on vacancies, H and main-group guests in oxides and nitrides, a site's thermodynamic level in HSE06 moved by 0.05 eV in VASP at the same structures (root mean square), by 0.2 in a cell four times as large, and by 0.2 with 60% more starts, which moved a mean of six sites by 0.1. Most hardly moved, and a few by 1 eV or more. Those starts moved HSE06's vertical levels by 0.4 eV, and formation energies in both HSE06 and r²SCAN by 0.2, apart from two sites in Si₃N₄. Where we compared them, HSE06's gaps of such cells lay from about 1.5 eV under measured ones (SiO₂ and AlN) to about 1 over (Nb₂O₅), so whether a level near an edge is in a real film's gap isn't settled.", "check_against_measurements": "We found no measured level of an identified defect in an amorphous nitride. In HSE06, eleven vertical levels in amorphous oxides were 0.9 eV from measured absorption, photoemission and detrapping energies (root mean square), which misses our bar of 0.6, though an absorption also has the attraction that these leave out. The error in a change was 1.2 eV, against 2.1 for predicting none. HSE06's thermodynamic levels in two silicate glasses failed against redox potentials in melts: under 80% of pairs were in order, and changes were worse than predicting none. A melt compensates each charge and these cells don't, and the errors follow the defect's charge, by about 1 eV for each unit.", "warnings": ["Some of these results are doubtful; see the notes after them."], "definitions": "A level is the Fermi level at which two relaxed charges are equal in energy, whatever barrier lies between them. A vertical level keeps the atoms of its first charge, and has no attraction between electron and hole. Each method's edges are its own highest filled and lowest empty levels of the same cell with nothing added. They can be tail states, and they and the film's own traps can lie on the miscoordinated atoms that a fast quench leaves. U is the level at which a charge gains an electron less that at which it loses one. A carrier counts as spread if under about half of it lies in a sphere of 15 atoms' volume. So small a cell can't hold a shallow, hydrogen-like state. A state with no unpaired electron is spin-restricted. Each method has its own state of each charge, which is the lowest that it found, except that one with a spread carrier has to be 0.7 eV lower to count. Charges that weren't tried can be lower, as the film itself can trap further carriers. A bond is any contact within 0.45 Å of the covalent radii's sum that no third atom bridges at over 80°. An atom's spin or share is that in its Voronoi cell.", "charges_tried": ["+2", "+1", "0"], "site": "5 of 6", "the_host_cells_atoms_by_number_of_bonds_in_r2scan": {"N": {"2": 1, "3": 19}, "O": {"2": 49, "3": 1}, "Si": {"4": 40}}, "structure_before_relaxing_made_from_the_r2scan_host": {"lattice_angstrom": [[11.436, -0.091, 0.064], [-0.092, 11.406, 0.148], [0.065, 0.148, 11.152]], "positions_angstrom": {"N1": [10.45, 8.49, 7.92], "N2": [9.74, 11.21, 1.17], "N3": [2.96, 6.52, 1.05], "N4": [5.6, 7.33, 1.32], "N5": [2.16, 5.39, 9.82], "N6": [3.51, 3.82, 0.92], "N7": [4.33, 5.38, 3.16], "N8": [11.22, 1.05, 9.98], "N9": [2.45, 9.31, 1.1], "N10": [0.33, 5.61, 5.06], "N11": [7.03, 7.51, 9.93], "N12": [4.31, 1.19, 1.29], "N13": [8.2, 6.93, 7.5], "N14": [7.2, 0.73, 1.1], "N15": [5.28, 9.98, 1.99], "N16": [6.26, 11.31, 6.02], "N17": [2.19, 2.65, 9.19], "N18": [9.1, 6.66, 4.91], "N19": [1.09, 6.95, 7.54], "N20": [9.8, 6.37, 9.81], "O21": [4.19, 5.6, 5.84], "O22": [6.23, 3.07, 0.58], "O23": [2.22, 8.06, 9.94], "O24": [4.86, 5.73, 10.52], "O25": [0.94, 4.33, 7.57], "O26": [7.29, 8.11, 3.23], "O27": [6.69, 2.39, 7.07], "O28": [11.41, 8.08, 5.4], "O29": [8.11, 5.45, 2.86], "O30": [5.93, 6.0, 7.82], "O31": [3.61, 6.83, 8.09], "O32": [10.62, 11.05, 7.28], "O33": [7.74, 1.95, 4.75], "O34": [1.38, 9.65, 6.94], "O35": [5.77, 0.77, 3.4], "O36": [5.89, 3.79, 4.95], "O37": [8.21, 4.31, 6.11], "O38": [3.22, 10.98, 3.24], "O39": [0.96, 0.05, 1.4], "O40": [11.27, 3.72, 9.96], "O41": [10.38, 4.05, 3.48], "O42": [2.35, 0.18, 10.29], "O43": [8.47, 3.08, 1.95], "O44": [10.83, 7.11, 2.96], "O45": [11.01, 2.24, 1.1], "O46": [3.73, 8.16, 3.11], "O47": [1.71, 4.38, 3.02], "O48": [0.44, 7.33, 0.61], "O49": [10.23, 5.76, 7.17], "O50": [0.22, 10.03, 10.8], "O51": [4.71, 2.51, 9.94], "O52": [1.6, 0.58, 7.84], "O53": [6.08, 8.7, 7.55], "O54": [3.87, 2.71, 3.37], "O55": [4.31, 1.54, 7.54], "O56": [10.2, 5.16, 1.26], "O57": [7.99, 11.05, 3.52], "O58": [0.58, 2.87, 4.9], "O59": [8.27, 10.01, 7.29], "O60": [7.67, 9.54, 1.24], "O61": [1.11, 0.33, 5.26], "O62": [4.05, 4.14, 7.96], "O63": [9.16, 7.47, 0.86], "O64": [9.38, 10.39, 9.61], "O65": [6.46, 6.28, 4.73], "O66": [7.49, 5.68, 11.44], "O67": [6.15, 11.28, 8.44], "O68": [10.83, 0.9, 3.4], "O69": [8.9, 2.52, 10.7], "O70": [1.83, 1.58, 3.05], "Si71": [0.71, 1.43, 4.19], "Si72": [5.82, 1.01, 7.18], "Si73": [3.29, 4.06, 2.65], "Si74": [7.16, 3.13, 5.7], "Si75": [1.98, 7.77, 0.42], "Si76": [6.14, 6.56, 11.08], "Si77": [6.46, 8.71, 1.93], "Si78": [10.53, 6.76, 1.38], "Si79": [0.43, 4.24, 4.03], "Si80": [8.2, 10.95, 1.85], "Si81": [5.21, 5.24, 4.64], "Si82": [10.77, 6.86, 4.54], "Si83": [9.67, 10.0, 8.05], "Si84": [0.43, 5.59, 6.76], "Si85": [7.76, 6.69, 3.84], "Si86": [3.83, 2.69, 8.61], "Si87": [10.4, 10.98, 10.72], "Si88": [9.7, 7.01, 8.34], "Si89": [2.21, 6.85, 8.86], "Si90": [10.54, 2.49, 10.7], "Si91": [0.77, 11.15, 6.87], "Si92": [4.67, 2.62, 0.38], "Si93": [5.69, 0.29, 1.81], "Si94": [3.62, 9.64, 2.38], "Si95": [8.71, 5.83, 6.33], "Si96": [0.4, 8.38, 6.9], "Si97": [3.38, 1.22, 2.77], "Si98": [1.27, 4.06, 9.17], "Si99": [7.68, 2.35, 0.74], "Si100": [6.68, 10.19, 7.3], "Si101": [4.44, 5.62, 7.44], "Si102": [7.05, 0.5, 4.37], "Si103": [8.53, 6.79, 10.74], "Si104": [6.75, 7.35, 8.24], "Si105": [4.18, 6.84, 2.22], "Si106": [1.48, 10.52, 0.4], "Si107": [1.43, 1.13, 9.33], "Si108": [9.27, 4.42, 2.36], "Si109": [3.35, 5.38, 11.11], "Si110": [11.04, 0.76, 1.8]}}, "gap_in_hse06_ev": 5.08, "gap_in_r2scan_ev": 4.14, "levels": [{"charges": "+2/+1", "above_valence_edge_in_hse06_ev": -1.22, "below_conduction_edge_in_hse06_ev": 6.3, "above_valence_edge_in_r2scan_ev": -2.16, "notes_on_hse06": ["Here it lies below the valence edge, so charge +2 is at best metastable."]}, {"charges": "+1/0", "above_valence_edge_in_hse06_ev": 0.23, "below_conduction_edge_in_hse06_ev": 4.86, "above_valence_edge_in_r2scan_ev": -0.36}, {"charges": "+2/0", "above_valence_edge_in_hse06_ev": -0.5, "below_conduction_edge_in_hse06_ev": 5.58, "above_valence_edge_in_r2scan_ev": -1.26, "notes_on_hse06": ["Here it lies below the valence edge, so charge +2 is at best metastable."]}], "vertical_levels": [{"from_charge": "+2", "to_charge": "+1", "above_valence_edge_in_hse06_ev": 3.41, "below_conduction_edge_in_hse06_ev": 1.68}, {"from_charge": "+1", "to_charge": "0", "above_valence_edge_in_hse06_ev": 1.42, "below_conduction_edge_in_hse06_ev": 3.66}], "u_by_charge_in_hse06_ev": {"+1": 1.44}, "states_in_hse06": [{"charge": "+2", "unpaired_electrons": 0, "carriers": "bound", "correction_included_in_hse06_ev": 1.42, "new_bonds_between_anions": ["N13–N20 at 1.54 Å"], "trapped_pairs": [{"what": "two holes, in a new bond", "mainly_on": [{"atom": "N13", "bonds": "N at 1.54, Si at 1.77, Si at 1.79, Si at 2.03 Å"}, {"atom": "N20", "bonds": "N at 1.54, Si at 1.67, Si at 1.71 Å"}]}], "unpaired_electrons_tried_in_either_method": [0], "starts": {"HSE06": 1, "r²SCAN": 11}, "largest_force_ev_per_angstrom": 0.022, "relaxed_positions_of_atoms_that_moved_over_0.15_angstrom": {"N11": [6.86, 7.64, 9.95], "N13": [8.31, 6.68, 7.9], "N18": [9.02, 6.66, 5.1], "N19": [0.72, 6.95, 7.75], "N20": [9.09, 6.35, 9.18], "O30": [5.81, 6.14, 7.8], "O31": [3.32, 6.76, 7.88], "O44": [10.55, 7.13, 2.96], "O49": [10.26, 5.6, 7.15], "O52": [1.7, 0.47, 7.92], "O53": [6.27, 8.68, 7.4], "O56": [10.08, 5.22, 1.17], "O59": [8.32, 10.17, 7.22], "O63": [9.33, 7.49, 0.41], "Si76": [6.01, 6.65, 11.13], "Si88": [10.28, 7.0, 8.23], "Si95": [8.71, 5.7, 6.48], "Si103": [8.31, 6.9, 10.61]}}, {"charge": "+1", "unpaired_electrons": 1, "carriers": "bound", "lowest_of_the_charges_tried_at_fermi_levels": "below 0.23 eV", "correction_included_in_hse06_ev": 0.37, "atoms_with_most_spin": [{"atom": "N20", "spin": 0.81, "bonds": "Si at 1.67, Si at 1.70 Å"}], "other_minima": [{"uncorrected_energy_over_this_in_hse06_ev": 0.78, "unpaired_electrons": 1}, {"uncorrected_energy_over_this_in_hse06_ev": 2.09, "unpaired_electrons": 1}], "unpaired_electrons_tried_in_either_method": [1], "starts": {"HSE06": 7, "r²SCAN": 7}, "largest_force_ev_per_angstrom": 0.012, "relaxed_positions_of_atoms_that_moved_over_0.15_angstrom": {"O63": [9.27, 7.53, 0.69]}}, {"charge": "0", "unpaired_electrons": 0, "lowest_of_the_charges_tried_at_fermi_levels": "above 0.23 eV", "unpaired_electrons_tried_in_either_method": [0], "starts": {"HSE06": 2, "r²SCAN": 2}, "largest_force_ev_per_angstrom": 0.013}], "notes_on_the_results": {"warnings": ["HSE06 often shares a hole between two O in silica, as at five of our six sites of Al there, where spin resonance finds it on one."]}}